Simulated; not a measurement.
{"formula": "SrIn2Ge", "space_group": "P2_1/m", "property": "electric field gradients and quadrupole couplings", "method": {"name": "r²SCAN", "program": "dft", "known_error": "In our tests on 74 crystals, 83 quadrupole couplings of various elements lay typically 10% from the measured ones, and within 25% four times in five, though small ones can be far off."}, "notes": ["The gradients are for atoms at rest. Vzz is the tensor's principal value of largest size. A coupling is the size of eQVzz/h, for the isotope's tabulated quadrupole moment Q (Stone, IAEA, INDC(NDS)-0833, 2021). A site's number counts its element's sites in the structure's order.", "Spin–orbit coupling is left out, which can move the gradients at and beside In. In our tests it moved some heavy elements' by next to nothing, and Bi's in Bi₂Se₃ by over half."], "caution": "Some of these results are doubtful; see the notes after them.", "structure": {"cell": {"a": 4.888, "b": 4.824, "c": 9.774, "beta": 101.31}, "sites": [["Sr", "2e", 0.0786, 0.25, 0.2085], ["In", "2e", 0.5452, 0.25, 0.9319], ["In", "2e", 0.7365, 0.25, 0.502], ["Ge", "2e", 0.3055, 0.25, 0.6566]], "relaxed_in": "r²SCAN", "starting_structure": "a calculated one from the Alexandria database"}, "values": {"sites": {"Sr": {"Vzz_1e21_V_per_m2": 2.15, "asymmetry": 0.06, "isotope": "87Sr", "quadrupole_coupling_size_MHz": 15.9, "highest_NQR_line_MHz": 2.64}, "In1": {"Vzz_1e21_V_per_m2": -7.56, "asymmetry": 0.64, "Vzz_axis": "along b", "isotope": "115In", "quadrupole_coupling_size_MHz": 141, "highest_NQR_line_MHz": 22.7}, "In2": {"Vzz_1e21_V_per_m2": -6.58, "asymmetry": 0.18, "Vzz_axis": "along c", "isotope": "115In", "quadrupole_coupling_size_MHz": 123, "highest_NQR_line_MHz": 20.4}, "Ge": {"Vzz_1e21_V_per_m2": -2.19, "asymmetry": 0.99, "isotope": "73Ge", "quadrupole_coupling_size_MHz": 10.4, "highest_NQR_line_MHz": 1.58}}}, "ground_state": {"method": "r²SCAN", "program": "dft", "energy_above_hull_meV_per_atom": 107, "magnetic_order": "none"}, "notes_on_the_results": {"notes": ["By Löwdin's projections, In1's p orbital along the axis of Vzz holds 0.77 electrons, and the two across it 0.72 each on average; In2's p orbital along the axis of Vzz holds 0.69 electrons, and the two across it 0.56 each on average. These counts move charge from anions to cations, so they compare only between sites with like neighbours, and to about 0.03 electron. In our tests an imbalance of under 0.2 electron followed the gradient poorly.", "At Sr and Ge, a coarser mesh of k-points may change the gradient by up to a quarter, or by 0.04 × 10²¹ V/m² where it is small.", "Where the asymmetry is near 1, Vzz's sign and axis say little."]}, "run_times": {"this_property": ["r²SCAN single point with electric field gradients, 2 runs (8 atoms): 11 s (880 k-points) and 24 s (1,764 k-points) on 16 vCPUs (AMD EPYC).", "r²SCAN single point (8 atoms, 384 k-points): 11 s on 16 vCPUs (AMD EPYC).", "Together these used 12 vCPU-minutes."]}}